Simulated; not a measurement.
{"formula": "Ba3LaAu2Ga6", "space_group": "P6/mmm", "property": "plasma frequency and Fermi velocity", "method": {"name": "r²SCAN", "program": "The DFT code and BoltzTraP2 26.3.1", "known_error": "In our tests on 28 metals, its plasma frequencies missed the measured ones by 13% in the median and were mostly too high, most of all in the magnets Fe and FeSn, at 1.7 and 2.6 times the measured."}, "notes": ["BoltzTraP2 interpolated the bands from 2380 irreducible k-points. The sums over the Fermi surface are at 300 K, without spin–orbit coupling. The plasma frequency is Drude's, unscreened. All electrons are taken to have one mean free path λ, which isn't calculated. Correlations that make electrons heavier are left out."], "values": {"plasma_frequency_eV": 3.15, "rms_fermi_velocity_1e5_m_per_s": 3.8, "resistivity_times_mean_free_path_1e-16_ohm_m2": 22.4, "lowest_plasma_frequency_eV": 2.55, "highest_plasma_frequency_eV": 3.41, "resistivity_times_mean_free_path_along_best_axis_1e-16_ohm_m2": 22.1, "resistivity_times_mean_free_path_along_worst_axis_1e-16_ohm_m2": 22.9}, "structure": {"cell": {"a": 8.954, "c": 4.747}, "sites": [["Ba", "3f", 0.5, 0, 0], ["La", "1a", 0, 0, 0], ["Au", "2d", "1/3", "2/3", 0.5], ["Ga", "6m", 0.1599, 0.3198, 0.5]], "relaxed_in": "r²SCAN", "starting_structure": "a calculated one, made by putting other elements into a structure from the Materials Project or the Crystallography Open Database and relaxing it with the learned potential PET-OMat"}, "ground_state": {"method": "r²SCAN", "program": "dft", "energy_above_hull_meV_per_atom": 60, "magnetic_order": "none"}, "notes_on_the_results": {"notes": ["The plasma frequency is 3.41 eV in the ab plane and 2.55 along c, with a root mean square of 3.15. On their own k-mesh, these sums have 0.72 states per eV and atom at the Fermi level.", "The resistivity times λ is 22.1 × 10⁻¹⁶ Ω m² in the ab plane and 22.9 along c, with a harmonic mean of 22.4."]}, "run_times": {"this_property": ["r²SCAN single point with band energies, 12 runs (12 atoms, 225 k-points): from 10 s (bands at 36 k-points) to 53 s (bands at 1,190 k-points) on 16 vCPUs (AMD EPYC), summing to 5.7 min.", "BoltzTraP2, band interpolation and Boltzmann transport, 6 runs (12 atoms, 8 bands): from 3 s (36 irreducible k-points) to 52 s (2,380 irreducible k-points) on 4 vCPUs (AMD EPYC), summing to 81 s.", "Together these used 96 vCPU-minutes."]}}